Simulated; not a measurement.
{"property": "formation energy and charge levels of a defect in a 2D semiconductor or insulator", "host": "monolayer GaS (GaSe type)", "formula": "GaS", "defect": "Sb on a site of Ga", "symbol": "Sb_Ga", "series": ["Atoms on a site of Ga, in monolayer GaS, with what is put in changing", "Monolayers with Sb on the site of a cation, with the host changing"], "method": "Plane-wave PAW DFT in our DFT code, on a free-standing monolayer that repeats only in its plane, with no symmetry and no vibrations. r²SCAN+rVV10 made 86 rough relaxations in a cell of 48 sites at one k-point, from different sites, remade bonds, random moves and net spins, and from the lowest neutral shapes among 120 relaxations in the learned potential PET-MAD and in another. r²SCAN+rVV10 relaxed the lowest few at each charge in the main cell of 144 sites at Γ, and HSE06, which has no dispersion here, relaxed the lowest few of those, and each charge's shape at the next. r²SCAN+rVV10 also tried HSE06's lowest. rev-vdW-DF2 relaxed only r²SCAN+rVV10's lowest, or failing that HSE06's. Each of these three functionals has its own lattice, which is held. Forces were brought under 0.025 eV/Å. The charges from −2 to +2 were tried. The screened hybrid is a single point on HSE06's structure. It is r²SCAN with a share of exact exchange that follows the sheet's calculated screening, from 15% at short range to 100% at long range. Spin–orbit coupling is only in the values that name it, which are single points with any moment along the normal. Each listed charge's lowest state in the main cell was tested by our DFT code's search for lower electronic states. A charged cell is corrected to a lone defect by our own form of the dielectric-slab correction (after Komsa and others, Phys. Rev. X 4, 031044), with r²SCAN+rVV10's static polarisabilities and the far atoms' potentials.", "lab_check_and_known_error": "This kind missed its lab check for levels, sites and ionisation energies, and passed it for the type of doping. The levels were measured by tunnelling in Mo and W dichalcogenides on substrates, while these sheets are free, and are themselves uncertain by 0.1 to 0.35 eV. With spin–orbit shifts added, HSE06's one-electron levels missed 21 measured depths by 0.30 eV on average (14% of the gap, against a mark of 10%), mostly by being shallower, and ordered 87% of clearly different pairs rightly. Its charge transition levels missed 12 by 0.29 eV (15%), the screened hybrid's by 0.27 (14%), and both ordered only 55% rightly. HSE06 had the measured type of doping in 24 of 26 cases, and the site, shape or spin in 10 of 14, some of them measured on thicker crystals, and two hosts' ionisation energies missed by 3% on average. Before doubtful measurements were set aside those were 25 of 29, 10 of 15 and, for three hosts, 6%. No formation energy was checked against a measurement. In r²SCAN+rVV10, and mostly in Mo and W dichalcogenides, a cell about twice as large moved formation energies and levels by 0.02 eV on average (under 1% of the mean energy or gap), though a shallow carrier's can move by 0.2. In that functional VASP repeated 49 formation energies to 0.02 eV on average (0.7% of their mean size), and 99 levels to under 0.01 eV (0.3% of the gap). In 59 cases from across this kind, a search with three times the starts found an HSE06 state that was over 0.1 eV lower (4% of a typical gap) at 10 of 195 charges, by up to 0.85 eV, though at none in a Mo or W dichalcogenide.", "definitions": "A defect counts as named while its guests stay near their sites and no other atom leaves its own by most of a bond. Other defects of the same atoms, such as swaps, weren't searched in full. Charge transition levels are thermodynamic, between the lowest shapes and spins found at each charge, and include the weakly screened energy of charging a sheet in vacuum. Of the band gaps, only the screened hybrid's and G₀W₀'s have that energy too, so a level just beyond another method's edge (a negative depth) can be inside a free sheet's gap. The screened hybrid's depths can be a few tenths of an eV too large, as its gap is mostly wider than G₀W₀'s and lacks spin–orbit coupling. A substrate or a dielectric would narrow the gap, and make donors and acceptors shallower. A carrier spreads over the cell if its mean weight on the outer half of the atoms is over 60% of that on all. A charge that is only such a carrier isn't counted, and a method that doesn't hold a charge has no value for its levels. A defect that is positive at mid-gap acts as a donor, and one that is negative as an acceptor, while a neutral one may still be a deep trap. There two charges are given where a level lies within 0.1 eV, and a neutral defect's spread carrier counts as given up. The screening length is 2π times the in-plane polarisability. One-electron levels are Kohn–Sham eigenvalues above that method's valence band, aligned by the far atoms with no charge correction. They're among the ten bands on either side of the last filled one, less those that spread over the cell. Without spin or spin–orbit coupling each holds two electrons. HSE06's solid reservoirs have r²SCAN+rVV10's cells, which are scaled to its own minimum unless they hold layers, chains or molecules. In a limit that is rich in one of the host's elements, the monolayer sets the other's, and no further compound is considered. A method in which the monolayer is unstable against its elements has no such limits. Heights count from the bent sheet, and nearest atoms are in Å from the defect's middle, with z along the normal. Moments are Hirshfeld's. A small v is a vacancy.", "notes": [], "host_values": {"lattice_constants_Å": {"HSE06": [3.598], "r²SCAN+rVV10": [3.577], "rev-vdW-DF2": [3.61]}, "bonds_in_HSE06_Å": {"Ga–S": [2.33], "Ga–Ga": [2.46]}, "band_gap_eV": {"HSE06": 3.24, "screened hybrid": 4.29, "r²SCAN+rVV10": 2.81, "rev-vdW-DF2": 2.43, "r²SCAN+rVV10 with spin–orbit coupling": 2.8, "G₀W₀ from r²SCAN, on HSE06's structure": 4.25}, "valence_band_from_the_vacuum_eV": {"HSE06": -6.78, "screened hybrid": -7.34, "r²SCAN+rVV10": -6.49, "rev-vdW-DF2": -6.45, "r²SCAN+rVV10 with spin–orbit coupling": -6.49}, "static_screening_length_in_r²SCAN+rVV10_Å": 32.8, "carriers_trapped_by_the_perfect_sheet": {"about": "In the same cells and methods, the sheet with no defect was searched for a pair of holes or of electrons that traps itself, from joined atoms and broken bonds, and in HSE06 for a single carrier, from a few distortions. A positive depth means that they are lower trapped than in the band, and a negative one that the state is metastable. No barrier to trapping was calculated, and none of this was checked against a measurement.", "states": [{"carriers": "two electrons", "structure_in_HSE06": "Of the host's atoms, these have drawn together: Ga–Ga from 4.36 to 2.71 Å. Of the host's atoms, these have drawn apart: Ga–S from 2.33 to 3.26 Å and Ga–S from 2.33 to 3.27 Å.", "transition": "(0/-2)", "below_the_conduction_band_eV": {"HSE06": -0.64, "screened hybrid": -0.13, "r²SCAN+rVV10": -0.77}}, {"carriers": "a hole", "structure_in_HSE06": "No bond is made or broken. The largest moment is 0.12 μB, on Ga.", "transition": "(+1/0)", "above_the_valence_band_eV": {"HSE06": -0.27, "screened hybrid": 0.25}}, {"carriers": "two holes", "structure_in_HSE06": "Of the host's atoms, these have drawn apart: Ga–Ga from 2.46 to 4.32 Å.", "transition": "(+2/0)", "above_the_valence_band_eV": {"HSE06": -0.43, "screened hybrid": 0.01, "r²SCAN+rVV10": -0.83}}]}, "formation_energy_eV_per_formula_unit": {"HSE06": -1.55, "r²SCAN+rVV10": -1.46, "rev-vdW-DF2": -1.28}}, "formation_energy_when_neutral_eV": {"from solid Sb (R-3m) and solid Ga (Cmce)": {"HSE06": 2.92, "r²SCAN+rVV10": 2.96, "rev-vdW-DF2": 2.6}, "on the two limits": "They are lower bounds, since a guest's own compounds with the host's elements may form first, which can raise them by several eV.", "Ga-rich, with Sb from solid Sb (R-3m)": {"HSE06": 2.92, "r²SCAN+rVV10": 2.96, "rev-vdW-DF2": 2.6}, "S-rich, with Sb from solid Sb (R-3m)": {"HSE06": 1.38, "r²SCAN+rVV10": 1.5, "rev-vdW-DF2": 1.32}}, "charge_with_the_Fermi_level_at_mid_gap": {"HSE06": "0", "screened hybrid": "0", "r²SCAN+rVV10": "0", "rev-vdW-DF2": "0"}, "charges_stable_within_the_gap": {"HSE06": [2, 1, 0, -1], "screened hybrid": [2, 1, 0, -1, -2]}, "charge_transition_levels": [{"transition": "(+2/+1)", "from_the_vacuum_eV": {"HSE06": -6.32, "screened hybrid": -6.42, "r²SCAN+rVV10": -6.39, "rev-vdW-DF2": -6.49, "r²SCAN+rVV10 with spin–orbit coupling": -6.39}, "above_the_valence_band_eV": {"HSE06": 0.46, "screened hybrid": 0.91, "r²SCAN+rVV10": 0.1, "rev-vdW-DF2": -0.04, "r²SCAN+rVV10 with spin–orbit coupling": 0.1}, "below_the_conduction_band_eV": {"HSE06": 2.78, "screened hybrid": 3.38, "r²SCAN+rVV10": 2.7, "rev-vdW-DF2": 2.47, "r²SCAN+rVV10 with spin–orbit coupling": 2.71}}, {"transition": "(+1/0)", "from_the_vacuum_eV": {"HSE06": -5.77, "screened hybrid": -5.78, "r²SCAN+rVV10": -5.73, "rev-vdW-DF2": -5.92, "r²SCAN+rVV10 with spin–orbit coupling": -5.73}, "above_the_valence_band_eV": {"HSE06": 1.0, "screened hybrid": 1.55, "r²SCAN+rVV10": 0.77, "rev-vdW-DF2": 0.53, "r²SCAN+rVV10 with spin–orbit coupling": 0.76}, "below_the_conduction_band_eV": {"HSE06": 2.24, "screened hybrid": 2.74, "r²SCAN+rVV10": 2.04, "rev-vdW-DF2": 1.9, "r²SCAN+rVV10 with spin–orbit coupling": 2.04}}, {"transition": "(0/-1)", "from_the_vacuum_eV": {"HSE06": -4.15, "screened hybrid": -4.22, "r²SCAN+rVV10": -4.22, "rev-vdW-DF2": -4.31, "r²SCAN+rVV10 with spin–orbit coupling": -4.22}, "above_the_valence_band_eV": {"HSE06": 2.62, "screened hybrid": 3.12, "r²SCAN+rVV10": 2.28, "rev-vdW-DF2": 2.14, "r²SCAN+rVV10 with spin–orbit coupling": 2.27}, "below_the_conduction_band_eV": {"HSE06": 0.61, "screened hybrid": 1.17, "r²SCAN+rVV10": 0.53, "rev-vdW-DF2": 0.29, "r²SCAN+rVV10 with spin–orbit coupling": 0.53}}, {"transition": "(-1/-2)", "from_the_vacuum_eV": {"HSE06": -3.4, "screened hybrid": -3.4, "r²SCAN+rVV10": -3.35, "rev-vdW-DF2": -3.55, "r²SCAN+rVV10 with spin–orbit coupling": -3.36}, "above_the_valence_band_eV": {"HSE06": 3.37, "screened hybrid": 3.94, "r²SCAN+rVV10": 3.14, "rev-vdW-DF2": 2.9, "r²SCAN+rVV10 with spin–orbit coupling": 3.13}, "below_the_conduction_band_eV": {"HSE06": -0.13, "screened hybrid": 0.35, "r²SCAN+rVV10": -0.33, "rev-vdW-DF2": -0.47, "r²SCAN+rVV10 with spin–orbit coupling": -0.33}}], "agreement_of_the_methods": "HSE06, r²SCAN+rVV10 and rev-vdW-DF2 agree on the sign of the formation energy from the elements, and span 0.36 eV, or 12% of the largest. HSE06, screened hybrid, r²SCAN+rVV10 and rev-vdW-DF2 agree on its charge at mid-gap. From the vacuum, the 4 functionals' (+2/+1) levels span 0.17 eV, or 5% of HSE06's gap. From the vacuum, the 4 functionals' (+1/0) levels span 0.19 eV, or 6% of HSE06's gap. From the vacuum, the 4 functionals' (0/-1) levels span 0.16 eV, or 5% of HSE06's gap. From the vacuum, the 4 functionals' (-1/-2) levels span 0.20 eV, or 6% of HSE06's gap.", "states": [{"charge": 2, "method": "HSE06", "net_spin_μB": 0, "structure": "One Sb lies 0.07 Å inwards from a site of Ga, with 3 S at 2.41 Å and 1 Ga at 2.97 Å.", "Bader_charges_e": ["Sb +1.11"], "one_electron_levels_in_the_gap_eV": {"HSE06": ["2.31: empty, 54% on S, 28% on Ga, 17% on Sb", "2.42 (×2): empty, 41% on S, 30% on Sb, 29% on Ga", "2.96: empty, 57% on Ga, 42% on S", "3.12 (×2): empty, 62% on Ga, 36% on S", "3.21: empty, 61% on Ga, 37% on S"], "r²SCAN+rVV10 with spin–orbit coupling": ["1.72 (×2): empty", "1.82 (×2): empty", "1.93 (×2): empty", "2.51 (×2): empty", "2.65 (×4): empty", "2.74 (×2): empty"]}, "charge_correction_eV": 3.14, "nearest_atoms": ["Sb 0.00 0.00 1.09", "S 0.00 2.10 2.28", "S 1.82 -1.05 2.28", "S -1.82 -1.05 2.28", "Ga 0.00 0.00 -1.89"]}, {"charge": 1, "method": "HSE06", "net_spin_μB": 1, "structure": "One Sb lies 0.08 Å inwards and 0.11 Å sideways from a site of Ga, with 3 S at 2.44 (×2) and 2.73 Å and 1 Ga at 2.76 Å.", "largest_moments_μB": ["S 0.35", "Sb 0.26", "Ga 0.13", "S 0.05", "S 0.05"], "Bader_charges_e": ["Sb +0.87"], "one_electron_levels_in_the_gap_eV": {"HSE06": ["0.79: up, filled, 51% on S, 27% on Sb, 22% on Ga", "2.48: up, empty, 39% on S, 31% on Ga, 30% on Sb", "2.78: up, empty, 45% on S, 32% on Ga, 23% on Sb", "2.00: down, empty, 54% on S, 24% on Ga, 22% on Sb", "2.60: down, empty, 39% on S, 33% on Ga, 28% on Sb", "2.87: down, empty, 43% on S, 36% on Ga, 21% on Sb"], "r²SCAN+rVV10 with spin–orbit coupling": ["0.72: filled", "1.52: empty", "1.93: empty", "2.06: empty", "2.28: empty", "2.37: empty"]}, "charge_correction_eV": 0.79, "nearest_atoms": ["Sb 0.00 0.00 1.13", "S 0.13 2.16 2.24", "S 1.94 -0.97 2.25", "S -1.97 -1.13 2.65", "Ga 0.22 0.13 -1.62", "Ga -1.78 -3.08 1.37", "Ga -3.56 0.00 1.37"]}, {"charge": 0, "method": "HSE06", "net_spin_μB": 0, "structure": "One Sb lies 0.15 Å inwards and 0.15 Å sideways from a site of Ga, with 2 S at 2.46 Å and 1 Ga at 2.65 Å. From it, that site's other neighbours are 1 S at 3.15 Å. The sheet bends by 0.2 Å across the cell.", "Bader_charges_e": ["Sb +0.73"], "one_electron_levels_in_the_gap_eV": {"HSE06": ["0.04: filled, 64% on S, 36% on Ga", "0.83: filled, 58% on S, 22% on Sb, 20% on Ga", "2.72: empty, 38% on S, 34% on Ga, 28% on Sb", "3.09: empty, 47% on Ga, 41% on S, 13% on Sb"], "r²SCAN+rVV10 with spin–orbit coupling": ["0.86 (×2): filled", "2.18 (×2): empty", "2.65 (×2): empty"]}, "nearest_atoms": ["Sb 0.00 0.00 1.10", "S -1.99 -0.93 2.22", "S -0.20 2.18 2.22", "Ga -0.36 0.20 -1.52", "S 2.17 -1.26 3.00", "Ga 3.46 -0.08 1.56", "Ga 1.79 -2.97 1.56", "Ga 1.70 3.19 1.22", "Ga -1.91 -3.08 1.22"], "next_states_found": [{"higher_by_eV": {"HSE06": 0.19}, "net_spin_μB": 0, "structure": "One Sb lies 0.49 Å inwards and 0.92 Å sideways from a site of Ga, with 2 S at 2.46 Å and 3 Ga at 2.61 and 3.04 (×2) Å. From it, that site's other neighbours are 1 S at 3.34 Å."}]}, {"charge": -1, "method": "HSE06", "net_spin_μB": 1, "structure": "One Sb lies 0.33 Å inwards and 0.38 Å sideways from a site of Ga, with 2 S at 2.52 and 2.85 Å and 1 Ga at 2.58 Å. From it, that site's other neighbours are 1 S at 3.12 Å. The sheet bends by 0.2 Å across the cell.", "largest_moments_μB": ["Sb 0.41", "S 0.18"], "Bader_charges_e": ["Sb +0.41"], "one_electron_levels_in_the_gap_eV": {"HSE06": ["0.09 (×2): up, filled, 64% on S, 35% on Ga", "0.98: up, filled, 57% on S, 22% on Ga, 21% on Sb", "1.68: up, filled, 39% on S, 36% on Sb, 25% on Ga", "0.10 (×2): down, filled, 64% on S, 36% on Ga", "1.07: down, filled, 55% on S, 23% on Ga, 22% on Sb", "2.77: down, empty, 37% on S, 33% on Ga, 31% on Sb"], "r²SCAN+rVV10 with spin–orbit coupling": ["0.09 (×4): filled", "1.01: filled", "1.08: filled", "1.62: filled", "2.35: empty", "2.76: empty"]}, "charge_correction_eV": 0.78, "nearest_atoms": ["Sb 0.00 0.00 0.93", "S -0.46 2.10 2.24", "S -2.26 -0.96 2.38", "Ga -0.56 0.21 -1.58", "S 1.94 -1.29 3.01", "Ga 3.18 -0.10 1.53", "Ga 1.52 -2.98 1.56", "Ga 1.38 3.10 1.21", "Ga -2.17 -2.97 1.30", "Ga -3.94 0.01 1.18", "S 1.39 -0.99 -2.20", "Ga -2.19 3.14 1.10"]}, {"charge": -2, "method": "HSE06", "net_spin_μB": 0, "structure": "One Sb lies 0.40 Å inwards and 0.50 Å sideways from a site of Ga, with 1 S at 2.52 Å and 2 Ga at 2.54 and 3.02 Å. From it, that site's other neighbours are 2 S at 3.15 and 3.42 Å. The sheet bends by 0.2 Å across the cell.", "Bader_charges_e": ["Sb +0.09"], "one_electron_levels_in_the_gap_eV": {"HSE06": ["0.03: filled, 70% on S, 27% on Ga", "0.07 (×2): filled, 64% on S, 36% on Ga", "0.15: filled, 67% on S, 32% on Ga", "0.19: filled, 66% on S, 34% on Ga", "1.25: filled, 55% on S, 24% on Ga, 21% on Sb", "1.78: filled, 38% on Sb, 34% on S, 27% on Ga"], "r²SCAN+rVV10 with spin–orbit coupling": ["0.02 (×2): filled", "0.05 (×4): filled", "0.10 (×2): filled", "0.17 (×2): filled", "0.22 (×2): filled", "1.24 (×2): filled", "1.71 (×2): filled"]}, "charge_correction_eV": 3.14, "nearest_atoms": ["Sb 0.00 0.00 0.85", "S -0.59 2.02 2.24", "Ga -0.59 0.22 -1.61", "S -2.62 -1.12 2.74", "Ga 2.95 -0.11 1.45", "S 1.85 -1.34 3.02", "Ga 1.22 3.00 1.17", "Ga 1.38 -3.00 1.58", "Ga -2.30 -2.92 1.45", "Ga -4.02 -0.10 1.34", "S 1.31 -1.07 -2.25", "Ga -2.30 3.07 1.11", "Ga 3.05 -0.06 -1.03"]}], "lowest_neutral_shapes_of_the_search": [{"method": "r²SCAN+rVV10, roughly, in the small cell", "above_the_lowest_eV": 0.0, "net_spin_μB": 0, "structure": "One Sb lies 0.20 Å inwards and 0.19 Å sideways from a site of Ga, with 2 S at 2.47 Å and 1 Ga at 2.63 Å. From it, that site's other neighbours are 1 S at 3.09 Å. The sheet bends by 0.2 Å across the cell."}, {"method": "r²SCAN+rVV10, roughly, in the small cell", "above_the_lowest_eV": 0.16, "net_spin_μB": 0, "structure": "One Sb lies 0.21 Å inwards and 0.52 Å sideways from a site of Ga, with 3 S at 2.58, 2.60 and 2.64 Å and 1 Ga at 2.65 Å."}, {"method": "r²SCAN+rVV10, roughly, in the small cell", "above_the_lowest_eV": 0.16, "net_spin_μB": 0, "structure": "One Sb lies 0.44 Å inwards and 0.84 Å sideways from a site of Ga, with 2 S at 2.48 Å and 3 Ga at 2.61 and 3.05 (×2) Å. From it, that site's other neighbours are 1 S at 3.16 Å."}, {"method": "r²SCAN+rVV10, roughly, in the small cell", "above_the_lowest_eV": 0.31, "net_spin_μB": 0, "structure": "One Sb lies 0.64 Å outwards from a site of Ga, with 3 S at 2.59 and 2.62 (×2) Å and 1 Ga at 2.85 Å."}], "run_times": ["r²SCAN+rVV10 single point in our DFT code (48 atoms): 14 s on 4 vCPUs (AMD EPYC).", "r²SCAN+rVV10 rough relaxations of the search, up to eight in turn, in our DFT code, 17 runs (48 atoms): 58 to 1,206 s each on 4 vCPUs (AMD EPYC, Intel Xeon).", "relaxations with a learned potential, and not DFT (48 atoms): 6 s on one shared H100.", "relaxations with the learned potential PET-MAD, and not DFT (48 atoms): 114 s on 16 vCPUs (AMD EPYC).", "r²SCAN+rVV10 single point in our DFT code, 7 runs (144 atoms): 38 to 116 s each on 16 vCPUs (AMD EPYC).", "r²SCAN+rVV10 relaxation in our DFT code, 8 runs (144 atoms): 92 to 272 s each on 16 vCPUs (AMD EPYC).", "HSE06 single point in our DFT code (144 atoms): 14 s on one H200.", "HSE06 relaxation in our DFT code, 14 runs (144 atoms): 14 to 28 s each on one H200.", "HSE06 search for a lower electronic state in our DFT code, 5 runs (144 atoms): 33 to 47 s each on one H200.", "r²SCAN+rVV10 search for a lower electronic state in our DFT code, 5 runs (144 atoms): 186 to 267 s each on 16 vCPUs (AMD EPYC).", "screened hybrid single point in our DFT code (144 atoms): 35 s on one H200.", "screened hybrid single point with a search for a lower electronic state in our DFT code, 5 runs (144 atoms): 41 to 98 s each on one H200.", "rev-vdW-DF2 single point in our DFT code (144 atoms): 43 s on 16 vCPUs (AMD EPYC).", "rev-vdW-DF2 relaxation with a search for a lower electronic state in our DFT code, 5 runs (144 atoms): 90 to 303 s each on 16 vCPUs (AMD EPYC).", "r²SCAN+rVV10 spin–orbit single point in our DFT code (144 atoms): 12 s on one H200.", "r²SCAN+rVV10 spin–orbit single point with a search for a lower electronic state in our DFT code, 5 runs (144 atoms): 13 to 36 s each on one H200."]}